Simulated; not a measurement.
{"formula": "Cu2MnSiTe4", "space_group": "I-42m", "property": "infrared spectrum", "method": {"name": "r²SCAN+rVV10, from the harmonic vibrations at Γ and the Born charges, with those charges from Berry phases, and with the electronic permittivity in PBEsol+U (U = 3.9 eV on Mn)", "program": "dft", "known_error": "In our tests of r²SCAN on 200 measured infrared and Raman lines of 41 crystals, half of the frequencies were within 1.6% and nine in ten within 7%, soft ones worst, but no intensity was compared with a measurement; none of those tests was on a magnet."}, "notes": ["By symmetry, the optical modes are 2A1 + 2B1, seen in Raman spectra alone; 4B2 + 6E, seen in both Raman and infrared spectra; and A2, seen in neither.", "Only a few kinds of bond are examined in naming a mode's motion, so it may also stretch others.", "The magnetic order has less symmetry than the atoms, and the modes are averaged over its domains, so any splitting that it causes is left out.", "The lines are at their harmonic, transverse frequencies. Stability away from Γ wasn't calculated. Intensities are areas, averaged over directions and for a mole of the formula as it's written. A relative one has the largest as 100, and is null where symmetry forbids the line. Brackets give the direction of the field that is absorbed. Only the main shares of the kinetic energy are given.", "The values leave out spin–orbit coupling.", "The remaining notes are on the crystal's structure and ground state.", "Without a U, the gap in r²SCAN+rVV10 of a compound with moments on an open d shell can be several times too narrow.", "With spin–orbit coupling a gap in r²SCAN+rVV10 is usually too narrow, so it needn't be nearer the real one than the gap without.", "r²SCAN+rVV10 can choose the wrong magnetic order, or give one to a crystal that really has none."], "caution": "Some of these results are doubtful; see the notes after them.", "structure": {"cell": {"a": 6.048, "c": 11.737}, "sites": [["Cu", "4d", 0, 0.5, 0.25], ["Mn", "2a", 0, 0, 0], ["Si", "2b", 0, 0, 0.5], ["Te", "8i", 0.2368, 0.2368, 0.3687]], "relaxed_in": "r²SCAN+rVV10", "starting_structure": "a calculated one from the Materials Project"}, "values": {"infrared_active_lines": 10, "strongest_line_cm-1": 326, "its_intensity_km_per_mol": 395, "total_intensity_km_per_mol": 981, "highest_polar_longitudinal_frequency_cm-1": 355, "lines": [{"frequency_cm-1": 48, "symmetry": "E (⊥ c)", "relative_intensity": 0, "raman_active": true, "kinetic_energy": "Te 62%, Cu 20%, Mn 16%"}, {"frequency_cm-1": 66, "symmetry": "B1", "relative_intensity": null, "raman_active": true, "kinetic_energy": "Cu 58%, Te 42%"}, {"frequency_cm-1": 83, "symmetry": "E (⊥ c)", "relative_intensity": 0, "raman_active": true, "kinetic_energy": "Te 66%, Cu 28%"}, {"frequency_cm-1": 84, "symmetry": "B2 (∥ c)", "relative_intensity": 0, "raman_active": true, "kinetic_energy": "Te 62%, Mn 31%"}, {"frequency_cm-1": 130, "symmetry": "A1", "relative_intensity": null, "raman_active": true, "kinetic_energy": "Te 100%"}, {"frequency_cm-1": 137, "symmetry": "A2", "relative_intensity": null, "raman_active": false, "kinetic_energy": "Te 100%"}, {"frequency_cm-1": 148, "symmetry": "B2 (∥ c)", "relative_intensity": 4, "raman_active": true, "kinetic_energy": "Cu 81%, Te 18%", "motion": "stretches Cu–Te"}, {"frequency_cm-1": 149, "symmetry": "A1", "relative_intensity": null, "raman_active": true, "kinetic_energy": "Te 100%"}, {"frequency_cm-1": 159, "symmetry": "E (⊥ c)", "relative_intensity": 1, "raman_active": true, "kinetic_energy": "Cu 72%, Te 19%", "motion": "stretches Cu–Te"}, {"frequency_cm-1": 178, "symmetry": "E (⊥ c)", "relative_intensity": 10, "raman_active": true, "kinetic_energy": "Cu 59%, Te 41%", "motion": "stretches Cu–Te"}, {"frequency_cm-1": 179, "symmetry": "B1", "relative_intensity": null, "raman_active": true, "kinetic_energy": "Te 58%, Cu 42%", "motion": "stretches Cu–Te"}, {"frequency_cm-1": 189, "symmetry": "E (⊥ c)", "relative_intensity": 66, "raman_active": true, "kinetic_energy": "Mn 67%, Te 30%"}, {"frequency_cm-1": 196, "symmetry": "B2 (∥ c)", "relative_intensity": 9, "raman_active": true, "kinetic_energy": "Mn 60%, Te 40%"}, {"frequency_cm-1": 326, "symmetry": "E (⊥ c)", "relative_intensity": 100, "raman_active": true, "kinetic_energy": "Si 88%", "motion": "stretches Si–Te"}, {"frequency_cm-1": 349, "symmetry": "B2 (∥ c)", "relative_intensity": 59, "raman_active": true, "kinetic_energy": "Si 89%", "motion": "stretches Si–Te"}]}, "ground_state": {"method": "r²SCAN+rVV10", "program": "dft", "energy_above_hull_meV_per_atom": 23, "magnetic_order": "antiferromagnetic"}, "notes_on_the_results": {"notes": ["HSE06 gave no electronic permittivity. The response to a field didn't converge with the k-points of our usual mesh, and no finer one was run. So PBEsol stood in for HSE06, with a U of 3.9 eV on Mn. In our tests PBEsol+U's value was 8 to 34% above HSE06's in seven magnets, and 81% in one with a narrow gap, so it doesn't compare well with another crystal's in HSE06.", "The Born charges, as means over directions and each element's atoms, are 0.69 for Cu, 1.90 for Mn, 2.26 for Si and −1.38 for Te. A line's dipole needn't follow from the mean Born charges, since their principal values run from 1.37 to 2.16 for Mn and from −2.09 to −0.85 for Te."]}, "run_times": {"this_property": ["r²SCAN+rVV10 finite-difference Γ-point phonons with their ground state (16 atoms, 64 k-points, spin-polarised): 7.4 min on 16 vCPUs (AMD EPYC).", "r²SCAN+rVV10 single point with Berry-phase polarisation, 25 runs (16 atoms, 6×6×6 k-mesh, spin-polarised): 43 s to 2.4 min each on 16 vCPUs, summing to 42 min.", "HSE06 single point (16 atoms, 25 k-points, spin-polarised): 63 s on 16 vCPUs (AMD EPYC).", "HSE06 DFPT permittivity and Born charges with their ground state (16 atoms, 25 k-points, spin-polarised): 54 min on 32 vCPUs (AMD EPYC).", "PBEsol+U single point (16 atoms, 24 k-points, spin-polarised): 20 s on 4 vCPUs (AMD EPYC).", "PBEsol+U single point (16 atoms, 98 k-points, spin-polarised): 17 s on 16 vCPUs (AMD EPYC).", "PBEsol+U single point with band energies, 2 runs (16 atoms, 98 k-points, spin-polarised): 32 s (bands at 5 k-points) and 61 s (bands at 102 k-points) on 16 vCPUs.", "PBEsol+U DFPT permittivity and Born charges with their ground state (16 atoms, 98 k-points, further k-points of its own for the field's response, spin-polarised): 7.3 min on 16 vCPUs (AMD EPYC).", "Together these used 45 vCPU-hours."]}}